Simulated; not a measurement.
{"formula": "NaGaSiO4", "space_group": "P6_3", "property": "orbital make-up of the electronic states", "method": {"name": "r²SCAN, with Löwdin's projections of the states", "program": "our DFT code", "known_error": "In our tests on 61 crystals, our DFT code and VASP agreed within 0.05 eV on a centre and 1 point on a share nine times in ten, but another choice of orbitals often changes a share by 10 to 60% of itself, and typically moves a centre by 0.1 eV, or by 0.3 for an early metal's d and 0.7 for a metal's p."}, "notes": ["Our DFT code projects the states on free atoms' orbitals, made orthogonal by Löwdin's method, and our own script averages over energy, so counts and shares are approximate.", "A shell's centre is the mean energy of the middle 80% of its filled states, over all its element's atoms, and its marks are the means around their 10% and 90% points. Its count includes its share of the bonds, so a formally empty shell has one too.", "What a shell has below the lowest energy that is counted, as in the 2s bands of N, O and F, is left out, so its count can be short.", "Energies are from the valence-band top, and states are counted down to −12 eV, or −17 for Ga 4s. A shell may have gaps between its marks, so its centre is a mean and needn't be a level. Weight in a distant band can pull a mark far out, and the centre too.", "The shares of the highest filled and the lowest empty state are means over any states that are degenerate with them. Those within 0.3 eV can differ, since a flatter band nearby can outweigh that state.", "The remaining notes are on the crystal's structure and ground state.", "The gap in r²SCAN is typically 20 to 30% too narrow, by our tests."], "caution": "Some of these results are doubtful; see the notes after them.", "values": {"filled_shells": {"Ga 4s": {"electrons_per_atom": 0.5, "centre_eV": -5.94, "lower_mark_eV": -6.9, "upper_mark_eV": -3.4}, "Ga 4p": {"electrons_per_atom": 0.8, "centre_eV": -3.45, "lower_mark_eV": -5.2, "upper_mark_eV": -1.5}, "Si 3p": {"electrons_per_atom": 0.9, "centre_eV": -3.55, "lower_mark_eV": -5.2, "upper_mark_eV": -1.8}, "O 2p": {"electrons_per_atom": 5.1, "centre_eV": -2.06, "lower_mark_eV": -5.1, "upper_mark_eV": -0.3}}, "shares_within_0.3_eV_of_the_valence_band_top_percent": {"O 2p": 98, "the rest": 2}, "shares_within_0.3_eV_of_the_conduction_band_bottom_percent": {"Ga 4s": 16, "O 2p": 6, "Ga 4p": 1, "the rest": 76}, "shares_of_the_highest_filled_state_percent": {"O 2p": 98, "the rest": 1}, "shares_of_the_lowest_empty_state_percent": {"Ga 4s": 16, "O 2p": 4, "the rest": 80}}, "structure": {"cell": {"a": 8.723, "c": 8.241}, "sites": [["Na", "2a", 0, 0, 0], ["Na", "2b", "1/3", "2/3", 0.0095], ["Na", "2b", "1/3", "2/3", 0.5866], ["Ga", "6c", 0.0288, 0.343, 0.3234], ["Si", "6c", 0.0257, 0.342, 0.7085], ["O", "6c", 0.0881, 0.5345, 0.7914], ["O", "6c", 0.1048, 0.2376, 0.8111], ["O", "6c", 0.1171, 0.3811, 0.5296], ["O", "6c", 0.1885, 0.7785, 0.1921]], "relaxed_in": "r²SCAN", "starting_structure": "a calculated one from the Materials Project"}, "ground_state": {"method": "r²SCAN", "program": "our DFT code", "energy_above_hull_meV_per_atom": 0, "magnetic_order": "none"}, "notes_on_the_results": {"notes": ["The rest of the states lies in shells that aren't named, such as most elements' outer s, or in no orbital, as between the atoms. At the conduction-band bottom it is so large that the named shells are a poor description. Most metals' empty p shells aren't projected on, so their neighbours' counts and shares take in part of that weight."]}, "run_times": {"this_property": ["Our DFT code, r²SCAN single point with density of states (42 atoms, 48 k-points, 448-point k-mesh for the density of states): 82 s on 16 vCPUs (AMD EPYC)."]}}